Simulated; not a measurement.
{"formula": "Rb2AgCaF6", "space_group": "P4/mmm", "property": "magnetic ordering temperature, exchange couplings and magnons", "method": {"name": "r²SCAN linear response, with a classical Monte Carlo", "program": "The DFT code and UppASD 6.0.2"}, "notes": ["These values belong to the calculated collinear order, which may well not be the real one, and another order would have others.", "The spins are turned slightly, with all the electrons free to relax, and the energy is mapped on E = −Σ J e·e over pairs of unit vectors, so a positive J favours parallel spins.", "The model leaves out anisotropy, which can hold a collinear order against a small gain.", "The Curie–Weiss temperature is much rougher than an ordering temperature, and can have the wrong sign where couplings compete.", "A coupling's neighbours are the number of such pairs that an atom of its first site has, on average.", "An element's sites are numbered as they come in the structure.", "The remaining notes are on the crystal's structure and ground state.", "Without a U, r²SCAN can turn an insulating oxide or halide with moments into a metal.", "r²SCAN can give a metal moments that are too large, or that the real one lacks, and can choose the wrong order."], "caution": "Some of these results are doubtful; see the notes after them.", "structure": {"cell": {"a": 4.428, "c": 8.747}, "sites": [["Rb", "2g", 0, 0, 0.2388], ["Ag", "1c", 0.5, 0.5, 0], ["Ca", "1d", 0.5, 0.5, 0.5], ["F", "2e", 0, 0.5, 0.5], ["F", "2f", 0, 0.5, 0], ["F", "2h", 0.5, 0.5, 0.245]], "relaxed_in": "r²SCAN", "starting_structure": "a calculated one from the Alexandria database"}, "values": {"neel_temperature_K": null, "mean_field_temperature_K": null, "curie_weiss_temperature_K": 279, "model_keeps_the_order": false, "magnon_bandwidth_meV": null, "mean_spins_with_what_they_induce_μB": {"Ag": 0.98}, "chief_couplings": [{"pair": "Ag–Ag", "distance_Å": 4.43, "neighbours": 4, "spins": "parallel", "J_meV": 32.4}, {"pair": "Ag–Ag", "distance_Å": 6.26, "neighbours": 4, "spins": "parallel", "J_meV": -5.5}, {"pair": "Ag–Ag", "distance_Å": 8.86, "neighbours": 4, "spins": "parallel", "J_meV": -8.5}, {"pair": "Ag–Ag", "distance_Å": 9.8, "neighbours": 8, "spins": "opposed", "J_meV": -0.12}, {"pair": "Ag–Ag", "distance_Å": 13.28, "neighbours": 4, "spins": "parallel", "J_meV": -2.9}]}, "ground_state": {"method": "r²SCAN", "program": "dft", "energy_above_hull_meV_per_atom": 16, "magnetic_order": "antiferromagnetic", "kind_of_order_is_decided_in_this_method": false}, "notes_on_the_results": {"notes": ["An oxide or a halide without a gap is often a false metal, whose couplings can be far from the real crystal's.", "In this calculation it is a metal. The moment on F2 (0.12 μB) counts as induced, and not as a spin. Induced moments are by Hirshfeld's partitioning. Divalent silver is like divalent copper, for which KCuF₃ came out over four times too warm, and it has hardly been tested here.", "All of one atom's couplings add up to: Ag +73.3 meV. In such a sum each counts as positive where it favours this order. The model fades them out between 12 and 24 Å, and each sum is of the faded ones, though the chief couplings are given whole. In the model, parallel spins lie 0.65 meV per spin above this order, with the structure held.", "Cooled in UppASD, the model ends in a spiral or canted state, 6.3 meV per spin below this order. That gain is 14.7% of the cooled state's energy. In that state the Ag–Ag pairs at 4.43 Å that are parallel in this order have a mean cosine of +0.62, and the Ag–Ag pairs at 8.86 Å that are parallel in this order have a mean cosine of −0.22.", "In a classical Monte Carlo (UppASD) the cooled state orders at 86 K, against 327 K in mean field. Since that state isn't the collinear order that was calculated, neither of its temperatures is given as a value. Couplings from small turns may not hold so far from the calculated order, so they suggest only that turning some spins would lower it. In one direction its order has next to no stiffness, since its layers or chains are hardly coupled or since couplings cancel, and a lone layer or chain of such spins never quite orders. So the Monte Carlo's figure is only an estimate: the temperature at which the order spreads across the finite sample that was simulated, or across one of its layers. Whether and where the real crystal orders would depend on its anisotropy and on quantum fluctuations, which are left out.", "The response is on a k-mesh of 363 points, with a smearing of 0.1 eV.", "A metal's distant couplings converge slowly. In our test on 142 metals of up to 16 atoms, by the force theorem, a k-mesh 1.5 times as fine, with the couplings faded out by 36 Å, changed the mean-field temperature by a median 1%. It changed those stiffnesses and magnon speeds that we would give as values by a median 3%, and one in ten by over 14%, and it reversed the order's stability against small turns in 9 of the metals.", "The remaining notes are on the crystal's structure and ground state.", "The magnetic order is undecided, since the lowest states are too close to rank with confidence."]}, "run_times": {"this_property": ["r²SCAN single point (20 atoms, 50 k-points, spin-polarised, light settings): 8 s on 4 vCPUs (AMD EPYC).", "r²SCAN single point with exchange couplings (20 atoms, 363 k-points, spin-polarised): 3.0 min on 16 vCPUs (Intel Xeon).", "UppASD, classical Heisenberg Monte Carlo temperature scan with the model's ground state (2 spins and 348 couplings per cell, supercells of some thousands of spins): 8.8 min on 2 vCPUs (AMD EPYC).", "Together these used 66 vCPU-minutes."]}}